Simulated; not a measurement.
{"formula": "Y8AsP3Se4", "space_group": "R-3m", "property": "optical response and colour of a metal", "method": {"name": "r²SCAN", "program": "dft", "known_error": "In our tests on 21 metals, its reflectance near 633 nm missed the measured one by 4 percentage points in the median, but by 19 to 28 in copper, TiN and AuAl₂, and in an earlier test by 38 in VN."}, "notes": ["The spectrum is that of independent particles, without local fields or spin–orbit coupling. The free electrons' damping isn't calculated, but taken as 0.1 eV. The transitions between bands are smeared by 0.1 eV, and their lifetimes, which would smooth peaks and dips, are left out.", "A reflectance is a flat surface's at normal incidence, and the colour is that of its mirror reflection in daylight. They and ε are means over polarisations. The film is free-standing and has that mean ε, and the sunlight is AM1.5G. The sphere is far smaller than the wavelength, and a value for a range is a mean over photon energy. The dip is the lowest clear local minimum from 390 to 750 nm, and its place is only rough.", "The lowest plasmon is taken as the first energy at which ε₁ rises through zero with an ε₂ under 2, or under 5 if that zero is sharp. The strongest peak of energy loss can lie far higher."], "structure": {"cell": {"a": 8.084, "c": 20.109}, "sites": [["Y", "6c", 0, 0, 0.2575], ["Y", "18h", 0.164, 0.836, 0.5898], ["As", "3a", 0, 0, 0], ["P", "9e", 0.5, 0, 0], ["Se", "3b", 0, 0, 0.5], ["Se", "9d", 0.5, 0, 0.5]], "relaxed_in": "r²SCAN", "starting_structure": "a calculated one from the Alexandria database"}, "values": {"unscreened_plasma_energy_of_free_electrons_eV": 4.31, "least_unscreened_plasma_energy_over_polarisations_eV": 3.64, "polarisation_of_plasmon_and_onset": "across c", "lowest_plasmon_eV": 1.77, "interband_onset_eV": null, "width_of_clear_window_above_plasmon_eV": 0.43, "reflectance_percent": {"450 nm": 24, "550 nm": 17, "633 nm": 9, "650 nm": 8}, "permittivity_at_633_nm": {"ε1": 2.1, "ε2": 1.6}, "dip_in_reflectance": {"wavelength_nm": 650, "reflectance_percent": 8}, "interband_ε2": {"0.5 eV": 5.4, "0.75 eV": 1.9, "1 eV": 4.3, "1.25 eV": 5.4, "1.5 eV": 2.6, "2 eV": 1.3, "3 eV": 5.4, "5 eV": 8.0}, "colour_CIELAB": {"L*": 47, "a*": -9, "b*": -16, "C*": 19}, "sunlight_absorbed_by_an_opaque_piece_percent": 56, "daylight_through_a_10_nm_film_percent": 78, "width_of_hyperbolic_range_eV": 0.0, "absorption_of_a_small_sphere_in_water_um2_per_um3": {"400 to 700 nm": 9.1, "700 to 1350 nm": 25}, "mean_interband_ε2_from_800_to_2500_nm": 3.8}, "ground_state": {"method": "r²SCAN", "program": "dft", "energy_above_hull_meV_per_atom": 1, "magnetic_order": "none"}, "notes_on_the_results": {"notes": ["The free electrons' plasma energy is 4.31 eV (4.6 across c and 3.6 along c). The plasmon is given for light polarised across c, where the crystal conducts best. With the transitions between bands, the lowest plasmon lies at 1.77 eV, where that polarisation's ε₁ rises through zero and ε₂, with the free electrons' part, is 1.2. By axis, the lowest plasmons are: 1.77 eV across c and 0.90 eV along c.", "Up to 8 eV, the mean ε₂ of the transitions between bands has local peaks of 7.4 at 1.2 eV and 8.6 at 5.7 eV. For light polarised across c, the ε₂ of the transitions between bands is already over 1 at 0.3 eV, the lowest energy that is looked at, so no onset is given. But it falls under 1 higher up. Counting only energies below 5 eV, it stays there longest from 1.56 eV, and that stretch ends at 2.20 eV. It stays under 1 from the plasmon up to 2.20 eV, which is a clear window of 0.43 eV.", "At 633 nm, depending on the polarisation, it reflects 5% across c and 15% along c, a contrast of 9 points by the unrounded values.", "Between 0.5 and 5 eV, a small sphere of it in water absorbs with its most prominent peak at 1.53 eV, where its cross-section for each volume is 75 μm² per μm³ and ε is −3.4 + 1.6i for the polarisation that absorbs most. The sphere's plasmon needs ε₁ near −3.5 and a small ε₂.", "From 6.49 eV to 7.28 eV, ε₁ is negative for one polarisation and positive for another, and that is the widest of several such stretches. But to count as hyperbolic it has to be larger in size than ε₂ in both, and no such range is 0.05 eV wide. Within that stretch it comes nearest at 7.08 eV, where ε is −1.1 + 7.2i across c and 0.72 + 7.0i along c."]}, "run_times": {"this_property": ["r²SCAN single point with independent-particle optics (16 atoms, 196 k-points, 238 bands, k·p interpolation between the k-points): 3.2 min on 4 vCPUs (AMD EPYC)."]}}